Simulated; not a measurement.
{"formula": "YNi2GaSi", "space_group": "P4/nmm", "property": "electron–phonon coupling and superconductivity", "method": {"name": "Harmonic phonons and their coupling to the electrons by linear response in r²SCAN, without spin–orbit coupling, and then the isotropic Eliashberg equations, with an assumed μ* of 0.13, the conventional value (arXiv:cond-mat/9604124), which we take at the phonons' root mean square energy", "program": "dft", "known_error": "In our tests on 39 superconductors it gave 0.3 to 5.5 times the measured transition temperature, and typically 1.3 times, on 20 its λ was typically 1.5 times the value inferred from experiment, and a few metals that hardly superconduct, or don't, got transitions of up to 12 K."}, "notes": ["The mesh of phonons stands for a supercell 11 Å wide. The electrons' smearing of 0.4 eV, with which the phonons were calculated, can hide a weak charge-density wave. For the sums over the Fermi surface, the phonons and their coupling were interpolated onto a much denser mesh.", "In our test, V and two compounds of Ni got three to five times their measured transitions, and other crystals that are rich in V, Cr or Ni may too.", "Our own script gets the gap at 0 K, which is Δ and not 2Δ, from the isotropic transition by Mitrović's fit, the coherence length from that gap, and the penetration depth from λ and the plasma energy, as means over directions for a crystal without defects."], "caution": "Some of these results are doubtful; see the notes after them.", "structure": {"origin_choice": 2, "cell": {"a": 3.972, "c": 9.684}, "sites": [["Y", "2c", 0.25, 0.25, 0.2456], ["Ni", "2a", 0.75, 0.25, 0], ["Ni", "2c", 0.25, 0.25, 0.6437], ["Ga", "2b", 0.75, 0.25, 0.5], ["Si", "2c", 0.25, 0.25, 0.8762]], "relaxed_in": "r²SCAN", "starting_structure": "a guess, made by putting other elements into another crystal's structure, and relaxing or resizing it with learned potentials"}, "values": {"electron_phonon_coupling_lambda": 0.43, "lambda_by_the_element_that_moves": {"Y": 0.1, "Ni": 0.18, "Ga": 0.09, "Si": 0.06}, "three_lowest_branches_share_of_lambda_percent": 26, "most_strongly_coupled_share_of_the_zone_that_gives_half_of_lambda_percent": 47, "superconducting_temperature_K": 0.49, "superconducting_temperature_at_other_mu_star_K": {"0.10": 1.0, "0.16": 0.19}, "superconducting_temperature_anisotropic_K": 0.53, "superconducting_temperature_by_mcmillans_formula_K": 0.57, "superconducting_temperature_by_allen_and_dynes_formula_K": 0.57, "superconducting_gap_meV": 0.074, "london_penetration_depth_nm": 49, "coherence_length_nm": 960, "sommerfeld_coefficient_with_phonon_enhancement_mJ_per_K2_per_mol_of_formula_units": 9.8, "states_of_both_spins_at_fermi_level_per_eV_per_atom": 0.58, "plasma_energy_eV": 4.8, "root_mean_square_fermi_speed_1e6_m_per_s": 0.49, "coupling_weighted_logarithmic_mean_phonon_energy_meV": 16, "coupling_weighted_root_mean_square_phonon_energy_meV": 21, "lambda_times_mean_square_phonon_energy_meV2": 190, "phonon_energy_below_which_half_of_lambda_lies_meV": 16, "highest_phonon_energy_meV": 46}, "ground_state": {"method": "r²SCAN", "program": "dft", "energy_above_hull_meV_per_atom": 0, "magnetic_order": "none"}, "notes_on_the_results": {"notes": ["The anisotropic transition temperature is from equations that let the gap vary over the Fermi surface, and follow the density of states away from the Fermi level. At a quarter of that temperature, the middle 90% of the states at the Fermi level have gaps of 0.065 to 0.094 meV, a spread of 37% of their mean. With a transition under 1 K, that spread is unsure, and isn't among the values.", "With an eighth of the points on the mesh for the Fermi surface, λ comes out within 1%, and the transition within 0.1 K. The full mesh's density of states is within 3% of the converged one. The phonons' own mesh wasn't refined. At q = (0, 0, 0.5), q = (0.5, 0, 0.5) and q = (0.5, 0.5, 0.5) in the reciprocal axes of the cell that is given, where a distortion would double the primitive cell, the phonons are merely interpolated, so an instability there could be missed."]}, "run_times": {"this_property": ["r²SCAN single point, 2 runs (10 atoms): 11 s (64 k-points) and 17 s (588 k-points) on 4 vCPUs (Intel Xeon).", "r²SCAN relaxation (10 atoms, 256 k-points, 2 steps): 12 s on 4 vCPUs (Intel Xeon).", "r²SCAN DFPT electron–phonon coupling with its ground state, Boltzmann resistivity and Eliashberg equations (10 atoms, 216 k-points, 8-point q-mesh, 4,096-point fine k- and q-mesh): 44 min on 60 vCPUs (Intel Xeon).", "Together these used 44 vCPU-hours."]}}